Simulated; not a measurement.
{"formula": "TlBSe4", "space_group": "C2/c", "property": "spin–orbit splittings at the band edges", "method": {"name": "r²SCAN with spin–orbit coupling", "program": "dft", "known_error": "In our tests on 11 semiconductors with no atom heavier than tellurium, r²SCAN's split-off energies were typically 5% under the measured ones (in Carrier and Wei, arXiv:cond-mat/0403409), while its gaps are usually too narrow, and its spin splittings have had only one test against measurement (Sakano et al., arXiv:1205.3005)."}, "notes": ["The bands, and so the gap, were made self-consistent with spin–orbit coupling, with no atom moved.", "The crystal has an inversion, which with time reversal keeps every level twofold, so no band's spins are split.", "Coordinates of k are in the reciprocal axes of the conventional cell.", "The remaining notes are on the crystal's structure and ground state.", "The gap in r²SCAN+rVV10 is typically 20 to 30% too narrow, by our tests."], "values": {"r²SCAN_gap_without_the_coupling_eV": 1.34, "r²SCAN_gap_with_the_coupling_eV": 1.3, "valence_top_at": "near k = (0.42, 0, 0.04)", "conduction_bottom_at": "zone-boundary point k = (0, 1, 0)", "valence_spin_splitting_meV": 0, "valence_spin_splitting_coefficient_α_eV_Å": 0, "conduction_spin_splitting_meV": 0, "conduction_spin_splitting_coefficient_α_eV_Å": 0}, "structure": {"cell": {"a": 7.07, "b": 13.871, "c": 7.341, "beta": 119.54}, "sites": [["Tl", "4e", 0, 0.1534, 0.25], ["B", "4e", 0, 0.5428, 0.25], ["Se", "8f", 0.1219, 0.361, 0.9942], ["Se", "8f", 0.2392, 0.0354, 0.7107]], "relaxed_in": "r²SCAN+rVV10", "starting_structure": "a calculated one from the Alexandria database"}, "ground_state": {"method": "r²SCAN+rVV10", "program": "dft", "energy_above_hull_meV_per_atom": 18, "magnetic_order": "none"}, "notes_on_the_results": {"notes": ["Without the coupling, neither edge is a threefold level that lies clear of the other bands, so no split-off energy is given."]}, "run_times": {"this_property": ["r²SCAN single point, 2 runs (12 atoms): 20 s (36 k-points) and 38 s (120 k-points) on 4 vCPUs (Intel Xeon).", "r²SCAN single point with band energies, 2 runs (12 atoms, 36 k-points, bands at 65 k-points): 10 to 11 s each on 16 vCPUs (Intel Xeon).", "r²SCAN single point with band energies (12 atoms, 36 k-points, bands at 40 k-points): 42 s on 4 vCPUs (Intel Xeon).", "r²SCAN+SOC single point with band energies (12 atoms, 36 k-points, with a search for the band edges over many further k-points): 20 s on 16 vCPUs (Intel Xeon).", "Together these used 18 vCPU-minutes."]}}